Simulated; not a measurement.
{"material": "amorphous Ga₀.₇Al₀.₃O₁.₀₉N₀.₂₇ on GaN", "family": "amorphous insulators on GaN and silicon carbide", "design": {"channel": "GaN", "host": "Ga", "guest": "Al", "share": 0.3, "nitrogen": 0.2}, "what": "one periodic stack of amorphous Ga₀.₇Al₀.₃O₁.₀₉N₀.₂₇ and GaN(0001), with two interfaces", "formula": "Al17Ga160H18N137O69", "method": "Quenched from the melt with the learned potential PET-MAD, and partly relaxed in r²SCAN with the channel's inner planes held. The barriers use this stack's line-up, HSE06 edges for the channel, and dielectric-dependent PBE0 edges for the vibrating glass. The channel is two mirrored halves, whose backs are capped with hydrogen and face each other across a gap.", "check_against_measurements": {"summary": "Barriers for holes were compared with 18 photoemission values from three groups, mostly of simple oxides on GaN. A change of insulator within one group's values was 0.63 eV off, against 1.03 eV for predicting no change, but among the metal oxides alone it was hardly better than predicting no change. Barriers for electrons failed the same check (1.6 eV off, no better than no change), and oxynitrides, the interface's own dipole and the other properties are unchecked.", "properties": {"barrier for holes": {"bar": "missed, with an error in a change of 0.63 eV, where 0.5 was allowed and predicting no change gives 1.03", "least_change_taken_as_resolved": "0.65 eV"}}, "failed": {"barrier for electrons": "an error in a change of 1.63 eV, against a bar of 0.50 and 1.60 for predicting no change"}}, "known_limit": "Against 12 measured cases on GaN and SiC, ten of this method's conduction edges were within about 0.8 eV, as often high as low. MgO's was about 3 eV too low, and that of an oxide of Al and Ti 1.5 eV too high. So a change in the barrier for electrons between insulators was no better than predicting none.", "caveats": ["By our own rule, a cell is partly crystallised if its cations' strongest Bragg peak is over half a perfect crystal's. Glassy ones have 0.15 to 0.4 of it, and some lie between.", "The hybrid's gaps of these glasses can miss those of real films by about 2 eV either way. Silica's is 9.9 eV against a measured 8.9 (Afanas'ev and Stesmans, 2000), and MgO's barriers on GaN are 2.3 eV for holes and 0.1 for electrons, against a measured 1.2 and 2.8 (Supardan and colleagues, 2019)."], "against_photoemission": "This very pair wasn't compared. In the check's Ga₂O₃ on GaN, the insulator's conduction edge over the channel's valence edge is 0.38 eV below one group's measured value, and the barrier for holes is within 0.1 eV of one group's measured value. Nitrogen moves the valence edge, and this design may miss by another amount.", "quench_ps": 13.8, "partly_crystallised": false, "strongest_bragg_peak_of_the_cations": 0.158, "barriers_ev": {"electrons": 0.146, "holes": 1.041}, "r2scan_gap_at_one_k_point_ev": 1.777, "largest_force_left_ev_angstrom": 0.09, "structure_from_learned_potential": {"lattice_angstrom": [[9.567, 5.524, 0.0], [-9.567, 5.524, 0.0], [0.0, 0.0, 47.395]], "sites_fractional": [["Ga", 0.9958, 0.4943, 0.591], ["Ga", 0.1623, 0.8279, 0.5913], ["Ga", 0.9979, 0.0008, 0.5909], ["Ga", 0.1692, 0.3323, 0.5933], ["Ga", 0.3364, 0.6712, 0.5937], ["Ga", 0.3308, 0.1605, 0.5911], ["Ga", 0.5021, 0.5023, 0.5943], ["Ga", 0.6659, 0.832, 0.5919], ["Ga", 0.4996, 0.0, 0.5916], ["Ga", 0.6602, 0.3336, 0.5907], ["Ga", 0.8349, 0.666, 0.5922], ["Ga", 0.8297, 0.1652, 0.5936], ["N", 0.1653, 0.6616, 0.5788], ["N", 0.3314, 0.9945, 0.5777], ["N", 0.167, 0.1665, 0.5783], ["N", 0.3335, 0.5017, 0.5803], ["N", 0.5009, 0.8347, 0.578], ["N", 0.4933, 0.3323, 0.5784], ["N", 0.6681, 0.6664, 0.5788], ["N", 0.8316, 0.0008, 0.5787], ["N", 0.6661, 0.1678, 0.5786], ["N", 0.8305, 0.4979, 0.5777], ["N", 0.9979, 0.8339, 0.5782], ["N", 0.0002, 0.3284, 0.5794], ["Ga", 0.1672, 0.666, 0.5375], ["Ga", 0.3334, 0.9992, 0.5369], ["Ga", 0.167, 0.1671, 0.5372], ["Ga", 0.3336, 0.5005, 0.5383], ["Ga", 0.4999, 0.8334, 0.5373], ["Ga", 0.499, 0.3337, 0.5373], ["Ga", 0.6668, 0.6664, 0.5377], ["Ga", 0.8328, 0.0002, 0.5374], ["Ga", 0.6669, 0.1667, 0.5374], ["Ga", 0.833, 0.4999, 0.5369], ["Ga", 0.9995, 0.8332, 0.5371], ["Ga", 0.0001, 0.3321, 0.5377], ["N", 0.0, 0.5, 0.5237], ["N", 0.1667, 0.8333, 0.5237], ["N", 0.0, 0.0, 0.5237], ["N", 0.1667, 0.3333, 0.5237], ["N", 0.3333, 0.6667, 0.5237], ["N", 0.3333, 0.1667, 0.5237], ["N", 0.5, 0.5, 0.5237], ["N", 0.6667, 0.8333, 0.5237], ["N", 0.5, 0.0, 0.5237], ["N", 0.6667, 0.3333, 0.5237], ["N", 0.8333, 0.6667, 0.5237], ["N", 0.8333, 0.1667, 0.5237], ["Ga", 0.0, 0.5, 0.4824], ["Ga", 0.1667, 0.8333, 0.4824], ["Ga", 0.0, 0.0, 0.4824], ["Ga", 0.1667, 0.3333, 0.4824], ["Ga", 0.3333, 0.6667, 0.4824], ["Ga", 0.3333, 0.1667, 0.4824], ["Ga", 0.5, 0.5, 0.4824], ["Ga", 0.6667, 0.8333, 0.4824], ["Ga", 0.5, 0.0, 0.4824], ["Ga", 0.6667, 0.3333, 0.4824], ["Ga", 0.8333, 0.6667, 0.4824], ["Ga", 0.8333, 0.1667, 0.4824], ["N", 0.1667, 0.6667, 0.4689], ["N", 0.3333, 1.0, 0.4689], ["N", 0.1667, 0.1667, 0.4689], ["N", 0.3333, 0.5, 0.4689], ["N", 0.5, 0.8333, 0.4689], ["N", 0.5, 0.3333, 0.4689], ["N", 0.6667, 0.6667, 0.4689], ["N", 0.8333, 1.0, 0.4689], ["N", 0.6667, 0.1667, 0.4689], ["N", 0.8333, 0.5, 0.4689], ["N", 0.0, 0.8333, 0.4689], ["N", 1.0, 0.3333, 0.4689], ["Ga", 0.1667, 0.6667, 0.4276], ["Ga", 0.3333, 1.0, 0.4276], ["Ga", 0.1667, 0.1667, 0.4276], ["Ga", 0.3333, 0.5, 0.4276], ["Ga", 0.5, 0.8333, 0.4276], ["Ga", 0.5, 0.3333, 0.4276], ["Ga", 0.6667, 0.6667, 0.4276], ["Ga", 0.8333, 1.0, 0.4276], ["Ga", 0.6667, 0.1667, 0.4276], ["Ga", 0.8333, 0.5, 0.4276], ["Ga", 0.0, 0.8333, 0.4276], ["Ga", 1.0, 0.3333, 0.4276], ["N", 0.0, 0.5, 0.4141], ["N", 0.1667, 0.8333, 0.4141], ["N", 0.0, 0.0, 0.4141], ["N", 0.1667, 0.3333, 0.4141], ["N", 0.3333, 0.6667, 0.4141], ["N", 0.3333, 0.1667, 0.4141], ["N", 0.5, 0.5, 0.4141], ["N", 0.6667, 0.8333, 0.4141], ["N", 0.5, 0.0, 0.4141], ["N", 0.6667, 0.3333, 0.4141], ["N", 0.8333, 0.6667, 0.4141], ["N", 0.8333, 0.1667, 0.4141], ["Ga", 0.0, 0.5, 0.3728], ["Ga", 0.1667, 0.8333, 0.3728], ["Ga", 0.0, 0.0, 0.3728], ["Ga", 0.1667, 0.3333, 0.3728], ["Ga", 0.3333, 0.6667, 0.3728], ["Ga", 0.3333, 0.1667, 0.3728], ["Ga", 0.5, 0.5, 0.3728], ["Ga", 0.6667, 0.8333, 0.3728], ["Ga", 0.5, 0.0, 0.3728], ["Ga", 0.6667, 0.3333, 0.3728], ["Ga", 0.8333, 0.6667, 0.3728], ["Ga", 0.8333, 0.1667, 0.3728], ["N", 0.1667, 0.6667, 0.3593], ["N", 0.3333, 1.0, 0.3593], ["N", 0.1667, 0.1667, 0.3593], ["N", 0.3333, 0.5, 0.3593], ["N", 0.5, 0.8333, 0.3593], ["N", 0.5, 0.3333, 0.3593], ["N", 0.6667, 0.6667, 0.3593], ["N", 0.8333, 1.0, 0.3593], ["N", 0.6667, 0.1667, 0.3593], ["N", 0.8333, 0.5, 0.3593], ["N", 0.0, 0.8333, 0.3593], ["N", 1.0, 0.3333, 0.3593], ["H", 0.3333, 1.0, 0.3378], ["H", 0.1667, 0.1667, 0.3378], ["H", 0.3333, 0.5, 0.3378], ["H", 0.5, 0.8333, 0.3378], ["H", 0.6667, 0.6667, 0.3378], ["H", 0.6667, 0.1667, 0.3378], ["H", 0.8333, 0.5, 0.3378], ["H", 0.0, 0.8333, 0.3378], ["H", 1.0, 0.3333, 0.3378], ["Ga", 0.9971, 0.4943, 0.0014], ["Ga", 0.1681, 0.8341, 0.9982], ["Ga", 0.0014, 0.0011, 0.0001], ["Ga", 0.1696, 0.3346, 0.0003], ["Ga", 0.3409, 0.6731, 0.9964], ["Ga", 0.3343, 0.1675, 0.0013], ["Ga", 0.5013, 0.5024, 0.0003], ["Ga", 0.6778, 0.8324, 0.9981], ["Ga", 0.5013, 0.0018, 0.9985], ["Ga", 0.6681, 0.3316, 0.0018], ["Ga", 0.834, 0.6617, 0.0008], ["Ga", 0.8315, 0.1597, 0.0034], ["N", 0.1695, 0.6668, 0.0109], ["N", 0.3336, 0.9982, 0.0133], ["N", 0.1686, 0.1671, 0.0139], ["N", 0.3365, 0.5066, 0.0132], ["N", 0.5071, 0.8369, 0.0112], ["N", 0.5009, 0.3348, 0.0135], ["N", 0.6689, 0.6646, 0.0139], ["N", 0.8359, 0.9949, 0.0151], ["N", 0.6642, 0.1634, 0.0141], ["N", 0.8334, 0.4967, 0.0152], ["N", 0.0021, 0.8319, 0.0124], ["N", 0.0007, 0.3306, 0.0149], ["Ga", 0.168, 0.6672, 0.0537], ["Ga", 0.3335, 0.9994, 0.0545], ["Ga", 0.1666, 0.1668, 0.0549], ["Ga", 0.3338, 0.5015, 0.0543], ["Ga", 0.5013, 0.8337, 0.0534], ["Ga", 0.5001, 0.3341, 0.0549], ["Ga", 0.6669, 0.6668, 0.0547], ["Ga", 0.8334, 0.9982, 0.0554], ["Ga", 0.6657, 0.1657, 0.0552], ["Ga", 0.8334, 0.4998, 0.0556], ["Ga", 0.0006, 0.8332, 0.0542], ["Ga", 0.0006, 0.3332, 0.0553], ["N", 0.0, 0.5, 0.0683], ["N", 0.1667, 0.8333, 0.0683], ["N", 0.0, 0.0, 0.0683], ["N", 0.1667, 0.3333, 0.0683], ["N", 0.3333, 0.6667, 0.0683], ["N", 0.3333, 0.1667, 0.0683], ["N", 0.5, 0.5, 0.0683], ["N", 0.6667, 0.8333, 0.0683], ["N", 0.5, 0.0, 0.0683], ["N", 0.6667, 0.3333, 0.0683], ["N", 0.8333, 0.6667, 0.0683], ["N", 0.8333, 0.1667, 0.0683], ["Ga", 0.0, 0.5, 0.1096], ["Ga", 0.1667, 0.8333, 0.1096], ["Ga", 0.0, 0.0, 0.1096], ["Ga", 0.1667, 0.3333, 0.1096], ["Ga", 0.3333, 0.6667, 0.1096], ["Ga", 0.3333, 0.1667, 0.1096], ["Ga", 0.5, 0.5, 0.1096], ["Ga", 0.6667, 0.8333, 0.1096], ["Ga", 0.5, 0.0, 0.1096], ["Ga", 0.6667, 0.3333, 0.1096], ["Ga", 0.8333, 0.6667, 0.1096], ["Ga", 0.8333, 0.1667, 0.1096], ["N", 0.1667, 0.6667, 0.1231], ["N", 0.3333, 1.0, 0.1231], ["N", 0.1667, 0.1667, 0.1231], ["N", 0.3333, 0.5, 0.1231], ["N", 0.5, 0.8333, 0.1231], ["N", 0.5, 0.3333, 0.1231], ["N", 0.6667, 0.6667, 0.1231], ["N", 0.8333, 1.0, 0.1231], ["N", 0.6667, 0.1667, 0.1231], ["N", 0.8333, 0.5, 0.1231], ["N", 0.0, 0.8333, 0.1231], ["N", 1.0, 0.3333, 0.1231], ["Ga", 0.1667, 0.6667, 0.1644], ["Ga", 0.3333, 1.0, 0.1644], ["Ga", 0.1667, 0.1667, 0.1644], ["Ga", 0.3333, 0.5, 0.1644], ["Ga", 0.5, 0.8333, 0.1644], ["Ga", 0.5, 0.3333, 0.1644], ["Ga", 0.6667, 0.6667, 0.1644], ["Ga", 0.8333, 1.0, 0.1644], ["Ga", 0.6667, 0.1667, 0.1644], ["Ga", 0.8333, 0.5, 0.1644], ["Ga", 0.0, 0.8333, 0.1644], ["Ga", 1.0, 0.3333, 0.1644], ["N", 0.0, 0.5, 0.1779], ["N", 0.1667, 0.8333, 0.1779], ["N", 0.0, 0.0, 0.1779], ["N", 0.1667, 0.3333, 0.1779], ["N", 0.3333, 0.6667, 0.1779], ["N", 0.3333, 0.1667, 0.1779], ["N", 0.5, 0.5, 0.1779], ["N", 0.6667, 0.8333, 0.1779], ["N", 0.5, 0.0, 0.1779], ["N", 0.6667, 0.3333, 0.1779], ["N", 0.8333, 0.6667, 0.1779], ["N", 0.8333, 0.1667, 0.1779], ["Ga", 0.0, 0.5, 0.2192], ["Ga", 0.1667, 0.8333, 0.2192], ["Ga", 0.0, 0.0, 0.2192], ["Ga", 0.1667, 0.3333, 0.2192], ["Ga", 0.3333, 0.6667, 0.2192], ["Ga", 0.3333, 0.1667, 0.2192], ["Ga", 0.5, 0.5, 0.2192], ["Ga", 0.6667, 0.8333, 0.2192], ["Ga", 0.5, 0.0, 0.2192], ["Ga", 0.6667, 0.3333, 0.2192], ["Ga", 0.8333, 0.6667, 0.2192], ["Ga", 0.8333, 0.1667, 0.2192], ["N", 0.1667, 0.6667, 0.2327], ["N", 0.3333, 1.0, 0.2327], ["N", 0.1667, 0.1667, 0.2327], ["N", 0.3333, 0.5, 0.2327], ["N", 0.5, 0.8333, 0.2327], ["N", 0.5, 0.3333, 0.2327], ["N", 0.6667, 0.6667, 0.2327], ["N", 0.8333, 1.0, 0.2327], ["N", 0.6667, 0.1667, 0.2327], ["N", 0.8333, 0.5, 0.2327], ["N", 0.0, 0.8333, 0.2327], ["N", 1.0, 0.3333, 0.2327], ["H", 0.3333, 1.0, 0.2542], ["H", 0.1667, 0.1667, 0.2542], ["H", 0.3333, 0.5, 0.2542], ["H", 0.5, 0.8333, 0.2542], ["H", 0.6667, 0.6667, 0.2542], ["H", 0.6667, 0.1667, 0.2542], ["H", 0.8333, 0.5, 0.2542], ["H", 0.0, 0.8333, 0.2542], ["H", 1.0, 0.3333, 0.2542], ["Ga", 0.5424, 0.9986, 0.7739], ["Ga", 0.8529, 0.0051, 0.9389], ["O", 0.876, 0.9195, 0.904], ["O", 0.2499, 0.5887, 0.7256], ["Ga", 0.7159, 0.8177, 0.8827], ["Ga", 0.3473, 0.3874, 0.6536], ["O", 0.3569, 0.9838, 0.6735], ["O", 0.298, 0.4229, 0.9117], ["O", 0.2373, 0.1927, 0.7748], ["Ga", 0.6521, 0.5891, 0.7161], ["O", 0.9422, 0.4408, 0.7747], ["Ga", 0.919, 0.2689, 0.829], ["O", 0.4741, 0.1143, 0.7822], ["O", 0.5595, 0.9006, 0.8074], ["O", 0.2466, 0.45, 0.7734], ["O", 0.5199, 0.6462, 0.724], ["Ga", 0.4324, 0.5479, 0.8871], ["Ga", 0.1292, 0.1969, 0.7452], ["Ga", 0.223, 0.0155, 0.7598], ["O", 0.3213, 0.1215, 0.6298], ["O", 0.0373, 0.4085, 0.6833], ["O", 0.6727, 0.642, 0.6783], ["O", 0.7346, 0.4219, 0.8702], ["Ga", 0.6456, 0.6366, 0.7808], ["Al", 0.1248, 0.5001, 0.7832], ["O", 0.6611, 0.8401, 0.6308], ["Al", 0.9978, 0.8758, 0.8863], ["Ga", 0.3339, 0.8487, 0.9387], ["O", 0.1714, 0.6857, 0.6751], ["O", 0.0765, 0.603, 0.8722], ["O", 0.5228, 0.6271, 0.8213], ["O", 0.8435, 0.6496, 0.6312], ["O", 0.4788, 0.0155, 0.9582], ["Ga", 0.9656, 0.9802, 0.703], ["Ga", 0.3097, 0.8254, 0.6497], ["Ga", 0.7049, 0.3431, 0.7016], ["Ga", 0.6772, 0.6382, 0.9416], ["O", 0.341, 0.1625, 0.9616], ["N", 0.6005, 0.4014, 0.721], ["Ga", 0.8735, 0.2536, 0.8951], ["Ga", 0.3325, 0.074, 0.8842], ["Ga", 0.7973, 0.3228, 0.6472], ["Ga", 0.2396, 0.9501, 0.7033], ["Ga", 0.7537, 0.9765, 0.8033], ["Ga", 0.0044, 0.6367, 0.6493], ["O", 0.2859, 0.7728, 0.8347], ["O", 0.6368, 0.2018, 0.6738], ["O", 0.8758, 0.4118, 0.913], ["O", 0.6907, 0.4961, 0.921], ["Al", 0.2015, 0.5506, 0.688], ["O", 0.8002, 0.271, 0.7215], ["O", 0.3999, 0.269, 0.6729], ["Al", 0.3295, 0.5021, 0.9467], ["Ga", 0.4621, 0.7532, 0.8337], ["O", 0.8126, 0.613, 0.9632], ["O", 0.8104, 0.4805, 0.6715], ["O", 0.6989, 0.1516, 0.8771], ["Ga", 0.2216, 0.7919, 0.8712], ["Ga", 0.8658, 0.8636, 0.7544], ["O", 0.3682, 0.7114, 0.6323], ["O", 0.9528, 0.7118, 0.9006], ["N", 0.7765, 0.3096, 0.8224], ["Ga", 0.146, 0.5, 0.8553], ["O", 0.2854, 0.3431, 0.7249], ["N", 0.7137, 0.8249, 0.9588], ["O", 0.5109, 0.4512, 0.8693], ["O", 0.9466, 0.45, 0.9638], ["N", 0.9665, 0.1951, 0.919], ["Ga", 0.988, 0.3111, 0.9514], ["Al", 0.6911, 0.5365, 0.6514], ["O", 0.0165, 0.0102, 0.9608], ["O", 0.1689, 0.3077, 0.6337], ["O", 0.4919, 0.5229, 0.9608], ["O", 0.6468, 0.9648, 0.918], ["Al", 0.5637, 0.9764, 0.8876], ["O", 0.2059, 0.6847, 0.7804], ["O", 0.153, 0.9119, 0.8649], ["Al", 0.9994, 0.1674, 0.6474], ["N", 0.1791, 0.0762, 0.9068], ["O", 0.6391, 0.3291, 0.63], ["N", 0.1463, 0.8154, 0.6312], ["O", 0.3348, 0.5918, 0.8615], ["O", 0.3455, 0.5339, 0.6744], ["Ga", 0.5248, 0.6834, 0.655], ["N", 0.1716, 0.3572, 0.9612], ["Al", 0.1746, 0.7799, 0.8073], ["O", 0.0064, 0.2615, 0.7435], ["O", 0.093, 0.4419, 0.8185], ["Ga", 0.3946, 0.1253, 0.815], ["Al", 0.3588, 0.5176, 0.7397], ["Ga", 0.2945, 0.7576, 0.7438], ["Al", 0.594, 0.3893, 0.8934], ["Ga", 0.8492, 0.2635, 0.7583], ["N", 0.828, 0.1646, 0.6353], ["O", 0.7082, 0.5502, 0.8123], ["O", 0.5657, 0.8547, 0.6782], ["O", 0.967, 0.4742, 0.6298], ["O", 0.3257, 0.1079, 0.7262], ["N", 0.5826, 0.6804, 0.9085], ["N", 0.4858, 0.8755, 0.7439], ["O", 0.4826, 0.4962, 0.767], ["Ga", 0.1445, 0.9768, 0.6447], ["Ga", 0.6571, 0.9919, 0.6487], ["O", 0.5868, 0.8604, 0.8639], ["N", 0.3649, 0.6964, 0.9528], ["N", 0.5181, 0.5166, 0.6342], ["O", 0.7821, 0.8989, 0.7227], ["O", 0.0009, 0.3249, 0.8656], ["Ga", 0.9511, 0.2568, 0.7047], ["Ga", 0.8497, 0.4827, 0.8061], ["Ga", 0.8583, 0.7519, 0.8212], ["O", 0.8385, 0.1428, 0.9655], ["N", 0.0454, 0.9963, 0.7415], ["O", 0.6545, 0.3126, 0.9621], ["O", 0.5069, 0.0126, 0.6317], ["Al", 0.4732, 0.1549, 0.6534], ["Al", 0.6578, 0.2504, 0.8524], ["Ga", 0.557, 0.7962, 0.9372], ["O", 0.1851, 0.8588, 0.9574], ["O", 0.0851, 0.9313, 0.6827], ["Al", 0.9052, 0.5476, 0.8882], ["O", 0.4955, 0.2212, 0.9098], ["N", 0.7905, 0.8282, 0.7924], ["O", 0.7684, 0.668, 0.749], ["O", 0.1944, 0.8464, 0.7365], ["Al", 0.8045, 0.4606, 0.945], ["O", 0.9828, 0.6801, 0.8134], ["O", 0.8489, 0.8031, 0.8573], ["Al", 0.5386, 0.4822, 0.8322], ["Ga", 0.1519, 0.2319, 0.9156], ["Ga", 0.5901, 0.8398, 0.7173], ["O", 0.0141, 0.0242, 0.6306], ["Al", 0.342, 0.3643, 0.786], ["O", 0.4127, 0.3274, 0.8157], ["Al", 0.4987, 0.1816, 0.9462], ["Ga", 0.4145, 0.2879, 0.7124], ["N", 0.3673, 0.9063, 0.8984], ["N", 0.4612, 0.1455, 0.8521], ["Ga", 0.172, 0.0157, 0.9447], ["N", 0.9725, 0.1268, 0.6845], ["O", 0.7408, 0.0934, 0.7742], ["O", 0.2184, 0.9527, 0.7982], ["O", 0.8985, 0.1001, 0.8239]]}, "structure_after_r2scan": {"lattice_angstrom": [[9.567, 5.524, 0.0], [-9.567, 5.524, 0.0], [0.0, 0.0, 47.395]], "sites_fractional": [["Ga", 0.9962, 0.4958, 0.5909], ["Ga", 0.1614, 0.8284, 0.5915], ["Ga", 0.9973, 0.0018, 0.5909], ["Ga", 0.1688, 0.333, 0.5933], ["Ga", 0.3359, 0.6728, 0.5936], ["Ga", 0.3304, 0.1608, 0.5914], ["Ga", 0.5005, 0.5027, 0.594], ["Ga", 0.6651, 0.8323, 0.5919], ["Ga", 0.4992, 0.0015, 0.5919], ["Ga", 0.6621, 0.3379, 0.5906], ["Ga", 0.8344, 0.6671, 0.5922], ["Ga", 0.8291, 0.1663, 0.5937], ["N", 0.1649, 0.663, 0.5787], ["N", 0.3308, 0.9949, 0.5779], ["N", 0.1671, 0.1672, 0.5783], ["N", 0.3325, 0.5027, 0.5801], ["N", 0.5009, 0.8365, 0.5781], ["N", 0.493, 0.3325, 0.5785], ["N", 0.6674, 0.667, 0.5788], ["N", 0.8309, 0.0016, 0.5787], ["N", 0.6658, 0.1701, 0.5788], ["N", 0.832, 0.5005, 0.5774], ["N", 0.9975, 0.835, 0.5782], ["N", 0.9999, 0.3293, 0.5794], ["Ga", 0.1671, 0.6662, 0.5375], ["Ga", 0.3333, 0.9992, 0.5371], ["Ga", 0.1671, 0.1672, 0.5373], ["Ga", 0.3333, 0.5006, 0.5383], ["Ga", 0.4999, 0.8337, 0.5373], ["Ga", 0.4988, 0.3336, 0.5374], ["Ga", 0.6668, 0.6666, 0.5377], ["Ga", 0.8327, 0.0003, 0.5375], ["Ga", 0.6668, 0.167, 0.5375], ["Ga", 0.8332, 0.5003, 0.5368], ["Ga", 0.9994, 0.8334, 0.5372], ["Ga", 0.0001, 0.3323, 0.5378], ["N", 0.0, 0.5, 0.5237], ["N", 0.1667, 0.8333, 0.5237], ["N", 0.0, 0.0, 0.5237], ["N", 0.1667, 0.3333, 0.5237], ["N", 0.3333, 0.6667, 0.5237], ["N", 0.3333, 0.1667, 0.5237], ["N", 0.5, 0.5, 0.5237], ["N", 0.6667, 0.8333, 0.5237], ["N", 0.5, 0.0, 0.5237], ["N", 0.6667, 0.3333, 0.5237], ["N", 0.8333, 0.6667, 0.5237], ["N", 0.8333, 0.1667, 0.5237], ["Ga", 0.0, 0.5, 0.4824], ["Ga", 0.1667, 0.8333, 0.4824], ["Ga", 0.0, 0.0, 0.4824], ["Ga", 0.1667, 0.3333, 0.4824], ["Ga", 0.3333, 0.6667, 0.4824], ["Ga", 0.3333, 0.1667, 0.4824], ["Ga", 0.5, 0.5, 0.4824], ["Ga", 0.6667, 0.8333, 0.4824], ["Ga", 0.5, 0.0, 0.4824], ["Ga", 0.6667, 0.3333, 0.4824], ["Ga", 0.8333, 0.6667, 0.4824], ["Ga", 0.8333, 0.1667, 0.4824], ["N", 0.1667, 0.6667, 0.4689], ["N", 0.3333, 1.0, 0.4689], ["N", 0.1667, 0.1667, 0.4689], ["N", 0.3333, 0.5, 0.4689], ["N", 0.5, 0.8333, 0.4689], ["N", 0.5, 0.3333, 0.4689], ["N", 0.6667, 0.6667, 0.4689], ["N", 0.8333, 1.0, 0.4689], ["N", 0.6667, 0.1667, 0.4689], ["N", 0.8333, 0.5, 0.4689], ["N", 0.0, 0.8333, 0.4689], ["N", 1.0, 0.3333, 0.4689], ["Ga", 0.1667, 0.6667, 0.4276], ["Ga", 0.3333, 1.0, 0.4276], ["Ga", 0.1667, 0.1667, 0.4276], ["Ga", 0.3333, 0.5, 0.4276], ["Ga", 0.5, 0.8333, 0.4276], ["Ga", 0.5, 0.3333, 0.4276], ["Ga", 0.6667, 0.6667, 0.4276], ["Ga", 0.8333, 1.0, 0.4276], ["Ga", 0.6667, 0.1667, 0.4276], ["Ga", 0.8333, 0.5, 0.4276], ["Ga", 0.0, 0.8333, 0.4276], ["Ga", 1.0, 0.3333, 0.4276], ["N", 0.0, 0.5, 0.4141], ["N", 0.1667, 0.8333, 0.4141], ["N", 0.0, 0.0, 0.4141], ["N", 0.1667, 0.3333, 0.4141], ["N", 0.3333, 0.6667, 0.4141], ["N", 0.3333, 0.1667, 0.4141], ["N", 0.5, 0.5, 0.4141], ["N", 0.6667, 0.8333, 0.4141], ["N", 0.5, 0.0, 0.4141], ["N", 0.6667, 0.3333, 0.4141], ["N", 0.8333, 0.6667, 0.4141], ["N", 0.8333, 0.1667, 0.4141], ["Ga", 0.0, 0.5, 0.3728], ["Ga", 0.1667, 0.8333, 0.3728], ["Ga", 0.0, 0.0, 0.3728], ["Ga", 0.1667, 0.3333, 0.3728], ["Ga", 0.3333, 0.6667, 0.3728], ["Ga", 0.3333, 0.1667, 0.3728], ["Ga", 0.5, 0.5, 0.3728], ["Ga", 0.6667, 0.8333, 0.3728], ["Ga", 0.5, 0.0, 0.3728], ["Ga", 0.6667, 0.3333, 0.3728], ["Ga", 0.8333, 0.6667, 0.3728], ["Ga", 0.8333, 0.1667, 0.3728], ["N", 0.1667, 0.6667, 0.3593], ["N", 0.3333, 1.0, 0.3593], ["N", 0.1667, 0.1667, 0.3593], ["N", 0.3333, 0.5, 0.3593], ["N", 0.5, 0.8333, 0.3593], ["N", 0.5, 0.3333, 0.3593], ["N", 0.6667, 0.6667, 0.3593], ["N", 0.8333, 1.0, 0.3593], ["N", 0.6667, 0.1667, 0.3593], ["N", 0.8333, 0.5, 0.3593], ["N", 0.0, 0.8333, 0.3593], ["N", 1.0, 0.3333, 0.3593], ["H", 0.3333, 1.0, 0.3378], ["H", 0.1667, 0.1667, 0.3378], ["H", 0.3333, 0.5, 0.3378], ["H", 0.5, 0.8333, 0.3378], ["H", 0.6667, 0.6667, 0.3378], ["H", 0.6667, 0.1667, 0.3378], ["H", 0.8333, 0.5, 0.3378], ["H", 0.0, 0.8333, 0.3378], ["H", 1.0, 0.3333, 0.3378], ["Ga", 0.9967, 0.4954, 0.0013], ["Ga", 0.1678, 0.835, 0.9982], ["Ga", 0.0006, 0.0015, 0.9999], ["Ga", 0.1692, 0.3341, 0.9997], ["Ga", 0.3409, 0.6748, 0.9963], ["Ga", 0.3341, 0.1676, 0.0012], ["Ga", 0.5009, 0.5031, 0.9999], ["Ga", 0.6778, 0.8332, 0.9977], ["Ga", 0.5007, 0.0026, 0.9984], ["Ga", 0.668, 0.3324, 0.0016], ["Ga", 0.8334, 0.6621, 0.0007], ["Ga", 0.8311, 0.1603, 0.0034], ["N", 0.1693, 0.6678, 0.0109], ["N", 0.3334, 0.9987, 0.0134], ["N", 0.1684, 0.1674, 0.0138], ["N", 0.3355, 0.5066, 0.0129], ["N", 0.507, 0.8379, 0.0111], ["N", 0.5008, 0.3357, 0.0133], ["N", 0.6684, 0.6652, 0.0138], ["N", 0.8357, 0.9955, 0.015], ["N", 0.6639, 0.1642, 0.0141], ["N", 0.8331, 0.4973, 0.0151], ["N", 0.0016, 0.8324, 0.0123], ["N", 0.0011, 0.3316, 0.0146], ["Ga", 0.168, 0.6673, 0.0537], ["Ga", 0.3335, 0.9995, 0.0546], ["Ga", 0.1665, 0.167, 0.0548], ["Ga", 0.3336, 0.5015, 0.0542], ["Ga", 0.5014, 0.834, 0.0534], ["Ga", 0.5, 0.3343, 0.0548], ["Ga", 0.6668, 0.6668, 0.0546], ["Ga", 0.8333, 0.9983, 0.0553], ["Ga", 0.6655, 0.1658, 0.0551], ["Ga", 0.8332, 0.4998, 0.0555], ["Ga", 0.0005, 0.8334, 0.0542], ["Ga", 0.0008, 0.3334, 0.0552], ["N", 0.0, 0.5, 0.0683], ["N", 0.1667, 0.8333, 0.0683], ["N", 0.0, 0.0, 0.0683], ["N", 0.1667, 0.3333, 0.0683], ["N", 0.3333, 0.6667, 0.0683], ["N", 0.3333, 0.1667, 0.0683], ["N", 0.5, 0.5, 0.0683], ["N", 0.6667, 0.8333, 0.0683], ["N", 0.5, 0.0, 0.0683], ["N", 0.6667, 0.3333, 0.0683], ["N", 0.8333, 0.6667, 0.0683], ["N", 0.8333, 0.1667, 0.0683], ["Ga", 0.0, 0.5, 0.1096], ["Ga", 0.1667, 0.8333, 0.1096], ["Ga", 0.0, 0.0, 0.1096], ["Ga", 0.1667, 0.3333, 0.1096], ["Ga", 0.3333, 0.6667, 0.1096], ["Ga", 0.3333, 0.1667, 0.1096], ["Ga", 0.5, 0.5, 0.1096], ["Ga", 0.6667, 0.8333, 0.1096], ["Ga", 0.5, 0.0, 0.1096], ["Ga", 0.6667, 0.3333, 0.1096], ["Ga", 0.8333, 0.6667, 0.1096], ["Ga", 0.8333, 0.1667, 0.1096], ["N", 0.1667, 0.6667, 0.1231], ["N", 0.3333, 1.0, 0.1231], ["N", 0.1667, 0.1667, 0.1231], ["N", 0.3333, 0.5, 0.1231], ["N", 0.5, 0.8333, 0.1231], ["N", 0.5, 0.3333, 0.1231], ["N", 0.6667, 0.6667, 0.1231], ["N", 0.8333, 1.0, 0.1231], ["N", 0.6667, 0.1667, 0.1231], ["N", 0.8333, 0.5, 0.1231], ["N", 0.0, 0.8333, 0.1231], ["N", 1.0, 0.3333, 0.1231], ["Ga", 0.1667, 0.6667, 0.1644], ["Ga", 0.3333, 1.0, 0.1644], ["Ga", 0.1667, 0.1667, 0.1644], ["Ga", 0.3333, 0.5, 0.1644], ["Ga", 0.5, 0.8333, 0.1644], ["Ga", 0.5, 0.3333, 0.1644], ["Ga", 0.6667, 0.6667, 0.1644], ["Ga", 0.8333, 1.0, 0.1644], ["Ga", 0.6667, 0.1667, 0.1644], ["Ga", 0.8333, 0.5, 0.1644], ["Ga", 0.0, 0.8333, 0.1644], ["Ga", 1.0, 0.3333, 0.1644], ["N", 0.0, 0.5, 0.1779], ["N", 0.1667, 0.8333, 0.1779], ["N", 0.0, 0.0, 0.1779], ["N", 0.1667, 0.3333, 0.1779], ["N", 0.3333, 0.6667, 0.1779], ["N", 0.3333, 0.1667, 0.1779], ["N", 0.5, 0.5, 0.1779], ["N", 0.6667, 0.8333, 0.1779], ["N", 0.5, 0.0, 0.1779], ["N", 0.6667, 0.3333, 0.1779], ["N", 0.8333, 0.6667, 0.1779], ["N", 0.8333, 0.1667, 0.1779], ["Ga", 0.0, 0.5, 0.2192], ["Ga", 0.1667, 0.8333, 0.2192], ["Ga", 0.0, 0.0, 0.2192], ["Ga", 0.1667, 0.3333, 0.2192], ["Ga", 0.3333, 0.6667, 0.2192], ["Ga", 0.3333, 0.1667, 0.2192], ["Ga", 0.5, 0.5, 0.2192], ["Ga", 0.6667, 0.8333, 0.2192], ["Ga", 0.5, 0.0, 0.2192], ["Ga", 0.6667, 0.3333, 0.2192], ["Ga", 0.8333, 0.6667, 0.2192], ["Ga", 0.8333, 0.1667, 0.2192], ["N", 0.1667, 0.6667, 0.2327], ["N", 0.3333, 1.0, 0.2327], ["N", 0.1667, 0.1667, 0.2327], ["N", 0.3333, 0.5, 0.2327], ["N", 0.5, 0.8333, 0.2327], ["N", 0.5, 0.3333, 0.2327], ["N", 0.6667, 0.6667, 0.2327], ["N", 0.8333, 1.0, 0.2327], ["N", 0.6667, 0.1667, 0.2327], ["N", 0.8333, 0.5, 0.2327], ["N", 0.0, 0.8333, 0.2327], ["N", 1.0, 0.3333, 0.2327], ["H", 0.3333, 1.0, 0.2542], ["H", 0.1667, 0.1667, 0.2542], ["H", 0.3333, 0.5, 0.2542], ["H", 0.5, 0.8333, 0.2542], ["H", 0.6667, 0.6667, 0.2542], ["H", 0.6667, 0.1667, 0.2542], ["H", 0.8333, 0.5, 0.2542], ["H", 0.0, 0.8333, 0.2542], ["H", 1.0, 0.3333, 0.2542], ["Ga", 0.5409, 0.9984, 0.7739], ["Ga", 0.8501, 0.0075, 0.9384], ["O", 0.8739, 0.9233, 0.9035], ["O", 0.2482, 0.5888, 0.7256], ["Ga", 0.7142, 0.8199, 0.8822], ["Ga", 0.3454, 0.388, 0.6537], ["O", 0.3527, 0.9797, 0.6742], ["O", 0.2972, 0.4279, 0.9116], ["O", 0.2344, 0.1936, 0.7748], ["Ga", 0.6492, 0.5897, 0.7157], ["O", 0.9401, 0.4418, 0.7747], ["Ga", 0.9175, 0.2704, 0.8291], ["O", 0.4813, 0.1196, 0.7829], ["O", 0.5567, 0.8987, 0.807], ["O", 0.2442, 0.4499, 0.7735], ["O", 0.5169, 0.6463, 0.7236], ["Ga", 0.4307, 0.5503, 0.8868], ["Ga", 0.1275, 0.1991, 0.7452], ["Ga", 0.2155, 0.0146, 0.7597], ["O", 0.3186, 0.1194, 0.6301], ["O", 0.036, 0.4079, 0.683], ["O", 0.6678, 0.6372, 0.6776], ["O", 0.733, 0.4241, 0.8701], ["Ga", 0.6456, 0.6357, 0.7806], ["Al", 0.1227, 0.5007, 0.7831], ["O", 0.6587, 0.8403, 0.6306], ["Al", 0.9946, 0.8779, 0.8861], ["Ga", 0.3328, 0.8507, 0.9385], ["O", 0.1676, 0.6843, 0.6756], ["O", 0.0735, 0.606, 0.872], ["O", 0.5207, 0.6279, 0.8219], ["O", 0.8407, 0.6506, 0.6311], ["O", 0.4776, 0.0168, 0.9584], ["Ga", 0.9621, 0.9807, 0.703], ["Ga", 0.3028, 0.8206, 0.6501], ["Ga", 0.7048, 0.3461, 0.7016], ["Ga", 0.6768, 0.6404, 0.9412], ["O", 0.3398, 0.1624, 0.9617], ["N", 0.5985, 0.4025, 0.7209], ["Ga", 0.8727, 0.2562, 0.895], ["Ga", 0.3304, 0.0766, 0.8843], ["Ga", 0.7983, 0.3257, 0.6472], ["Ga", 0.2339, 0.9477, 0.7037], ["Ga", 0.7515, 0.9761, 0.8033], ["Ga", 0.9985, 0.6355, 0.65], ["O", 0.2848, 0.7774, 0.8347], ["O", 0.6332, 0.2069, 0.6733], ["O", 0.8742, 0.4148, 0.913], ["O", 0.6886, 0.4973, 0.9209], ["Al", 0.1996, 0.5499, 0.6881], ["O", 0.7981, 0.2724, 0.7215], ["O", 0.396, 0.2671, 0.6732], ["Al", 0.3291, 0.5056, 0.9464], ["Ga", 0.4599, 0.7545, 0.8339], ["O", 0.8112, 0.614, 0.9632], ["O", 0.8149, 0.4847, 0.672], ["O", 0.6975, 0.1543, 0.8773], ["Ga", 0.2191, 0.7949, 0.8711], ["Ga", 0.8622, 0.8648, 0.7542], ["O", 0.3644, 0.7129, 0.6319], ["O", 0.9491, 0.7142, 0.9007], ["N", 0.7748, 0.3107, 0.8222], ["Ga", 0.1431, 0.5024, 0.8554], ["O", 0.2837, 0.3438, 0.7248], ["N", 0.7129, 0.8266, 0.9584], ["O", 0.5088, 0.4526, 0.8693], ["O", 0.9466, 0.4523, 0.9637], ["N", 0.965, 0.1976, 0.9189], ["Ga", 0.985, 0.3122, 0.9512], ["Al", 0.6871, 0.5301, 0.6503], ["O", 0.0155, 0.0116, 0.9607], ["O", 0.1673, 0.3078, 0.6336], ["O", 0.4906, 0.5247, 0.9606], ["O", 0.644, 0.9672, 0.9182], ["Al", 0.5616, 0.9796, 0.8877], ["O", 0.2042, 0.6852, 0.7805], ["O", 0.1498, 0.9148, 0.8651], ["Al", 0.9977, 0.1687, 0.6475], ["N", 0.1782, 0.0798, 0.9072], ["O", 0.6508, 0.3492, 0.6298], ["N", 0.1419, 0.8141, 0.6315], ["O", 0.3321, 0.5948, 0.8616], ["O", 0.3437, 0.5347, 0.6742], ["Ga", 0.5279, 0.6826, 0.6556], ["N", 0.1705, 0.3538, 0.9601], ["Al", 0.1741, 0.7822, 0.8071], ["O", 0.0046, 0.263, 0.7436], ["O", 0.0902, 0.4443, 0.8186], ["Ga", 0.3959, 0.1283, 0.8149], ["Al", 0.3571, 0.5182, 0.7399], ["Ga", 0.2904, 0.7573, 0.7439], ["Al", 0.5918, 0.3904, 0.8933], ["Ga", 0.8467, 0.2637, 0.7584], ["N", 0.8263, 0.1657, 0.6354], ["O", 0.7077, 0.5522, 0.8121], ["O", 0.5647, 0.8551, 0.6781], ["O", 0.9674, 0.4769, 0.6296], ["O", 0.3226, 0.1066, 0.7264], ["N", 0.5816, 0.6829, 0.9082], ["N", 0.4813, 0.8784, 0.7432], ["O", 0.4806, 0.4977, 0.767], ["Ga", 0.1393, 0.9751, 0.6448], ["Ga", 0.655, 0.9916, 0.6485], ["O", 0.5847, 0.8637, 0.864], ["N", 0.3636, 0.6977, 0.9527], ["N", 0.5143, 0.5155, 0.6338], ["O", 0.7786, 0.8985, 0.7223], ["O", 0.9988, 0.3272, 0.8656], ["Ga", 0.9492, 0.2579, 0.7048], ["Ga", 0.8489, 0.4845, 0.8062], ["Ga", 0.858, 0.7547, 0.821], ["O", 0.8374, 0.1441, 0.9655], ["N", 0.042, 0.998, 0.7414], ["O", 0.6541, 0.3134, 0.962], ["O", 0.5072, 0.0169, 0.6319], ["Al", 0.4637, 0.1476, 0.655], ["Al", 0.6565, 0.2519, 0.8523], ["Ga", 0.5558, 0.7976, 0.9368], ["O", 0.1839, 0.859, 0.9576], ["O", 0.081, 0.9306, 0.6829], ["Al", 0.9025, 0.5504, 0.8881], ["O", 0.4942, 0.2235, 0.9101], ["N", 0.7878, 0.8282, 0.7923], ["O", 0.7657, 0.6695, 0.7484], ["O", 0.1879, 0.8438, 0.7365], ["Al", 0.8031, 0.4625, 0.9447], ["O", 0.9824, 0.6833, 0.813], ["O", 0.8468, 0.8054, 0.857], ["Al", 0.5377, 0.484, 0.8323], ["Ga", 0.1532, 0.2368, 0.9183], ["Ga", 0.5865, 0.8399, 0.7174], ["O", 0.011, 0.0246, 0.6306], ["Al", 0.3402, 0.3648, 0.7861], ["O", 0.4142, 0.3287, 0.8154], ["Al", 0.4976, 0.1826, 0.9462], ["Ga", 0.4119, 0.2873, 0.7128], ["N", 0.365, 0.9092, 0.8984], ["N", 0.4597, 0.1465, 0.8523], ["Ga", 0.1697, 0.0149, 0.9445], ["N", 0.9722, 0.1287, 0.6847], ["O", 0.7398, 0.0909, 0.7735], ["O", 0.2196, 0.955, 0.7975], ["O", 0.896, 0.1012, 0.8238]]}, "definitions": "The barrier for holes is the channel's valence edge less the insulator's, and that for electrons is the insulator's conduction edge less the channel's. By our own rule, the glass's valence edge passes over one filled level for every 20 anions, which in oxides usually puts it 0.2 to 0.7 eV under the highest, and with nitrogen can put it further. Its conduction edge passes over up to as many empty levels that are spread over fewer than ten atoms.", "run_times": ["r²SCAN and HSE06 on the channel's crystal (4 atoms): 11 s on 16 vCPUs (Intel Xeon).", "melt, quench and vibrations of the glass with PET-MAD, 6 runs (125 atoms): 2,813 to 3,602 s each on 4 vCPUs (AMD EPYC).", "r²SCAN relaxation of the glass in the DFT code, 6 runs (125 atoms): 126 to 528 s each on 16 vCPUs (AMD EPYC, Intel Xeon).", "levels of the glass in the DFT code, once with HSE06 and twice with dielectric-dependent PBE0, 6 runs (125 atoms): 304 to 1,065 s each on 16 vCPUs (AMD EPYC, Intel Xeon).", "melt and quench of the insulator on the channel with PET-MAD, 10 runs (311 atoms): 1,189 to 2,128 s each on 16 vCPUs (AMD EPYC).", "r²SCAN relaxation of the stack in the DFT code, 10 runs (401 atoms): 389 to 1,259 s each on 16 vCPUs (AMD EPYC, Intel Xeon)."]}